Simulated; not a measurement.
{"formula": "Y2GeCl2", "space_group": "R-3m", "property": "relaxed structure and formation energy", "method": {"name": "r²SCAN+rVV10", "program": "dft", "known_error": "On layered crystals in our tests, it missed measured formation enthalpies by 0.08 eV per atom and volumes by 1.9% on average. Its competing phases and elements may have used any of our builds. Put on one zero, their energies agreed within 0.13 meV per atom in nine of ten, but about one magnetic run in fifty ended in another state."}, "notes": ["A learned potential took the relaxation's first steps, and DFT finished it. No distortion of lower symmetry was looked for, except any that an order of spins or orbitals brings, so the crystal may be unstable against one.", "The hull is built from a list of measured and predicted phases of these elements, in the same method. Most of those were relaxed by a learned potential and then loosely by DFT, which in a few left the potential's cell as it was.", "In our tests the cohesive energies of 22 transition metals missed by 0.4 eV per atom on average, and a compound carries its elements' errors in proportion."], "caution": "Some of these results are doubtful; see the notes after them.", "values": {"formation_energy_eV_per_atom": -1.959, "energy_above_hull_meV_per_atom": 0, "cohesive_energy_eV_per_atom": 5.03, "band_gap_eV": 0.27, "gap_is_direct": false, "least_direct_gap_eV": 0.76, "density_g_per_cm3": 4.06, "volume_Å3_per_atom": 26.3, "magnetic_order": "none", "dimensions_of_bonding": 2, "is_polar": false, "nearest_neighbours_Å": {"Y–Cl": 2.81, "Y–Ge": 2.85}, "neighbours": {"Y": "3 Cl at 2.81 Å and 3 Ge at 2.85 Å", "Ge": "6 Y at 2.85 Å [octahedron]", "Cl": "3 Y at 2.81 Å"}, "shortest_distances_of_other_pairs_Å": {"Y–Y": 3.99}, "lowest_mixture_of_other_formulas": [{"formula": "YCl3", "space_group": "Cmcm", "share_of_atoms": 0.533, "formation_energy_eV_per_atom": -2.705, "structure_is_from": "our own calculations"}, {"formula": "Y4Ge3", "space_group": "I-43d", "share_of_atoms": 0.467, "formation_energy_eV_per_atom": -1.031, "structure_is_by_analogy": true}], "energy_above_that_mixture_meV_per_atom": -35}, "structure": {"cell": {"a": 4.06, "c": 27.629}, "sites": [["Y", "6c", 0, 0, 0.3917], ["Ge", "3a", 0, 0, 0], ["Cl", "6c", 0, 0, 0.2186]], "relaxed_in": "r²SCAN+rVV10", "before_relaxation": {"source": "a calculated one, made by putting other elements into a structure from the Materials Project or the Crystallography Open Database and relaxing it with the learned potential PET-OMat", "space_group": "R-3m", "cell": {"a": 4.085, "c": 29.619}, "sites": [["Y", "6c", 0, 0, 0.3879], ["Ge", "3a", 0, 0, 0], ["Cl", "6c", 0, 0, 0.2261]]}}, "notes_on_the_results": {"notes": ["With a gap as narrow as this crystal's, r²SCAN+rVV10 can put the wrong valley lowest, as it does in Ge.", "Through its 3 Cl, Y shares corners with 6 Y (Y–Cl–Y 92°). That count leaves out Ge.", "The strongest bonds, judged by their lengths, form layers, and the shortest contact between those is Cl–Cl at 3.71 Å.", "The formation energy is relative to hcp Y (ferromagnetic in r²SCAN+rVV10, unlike the real metal; the moments lower that metal by about 40 meV per Y atom), diamond Ge and Cl₂ molecules.", "The YCl₃ in the mixture lies 29 meV per atom below a measured form, which is in space group C2/m (COD 1528118).", "Another structure of this formula, one from OQMD in space group P-3m1, lies 2 meV per atom below the crystal, which counts as a tie, and has nearly the same volume.", "No moments survive from a start with parallel spins.", "The band gap is indirect, from Γ to the zone-boundary point k = (0, 0.5, 1). The least direct gap lies at the zone-boundary point k = (0, 0.5, 1). Here k is in the reciprocal axes of the conventional cell.", "In r²SCAN+rVV10, a gap as narrow as this crystal's is often half the real one, or less."]}, "run_times": {"relaxation_and_ground_state": ["r²SCAN+rVV10 single point, 4 runs (5 atoms): from 4 s (100 k-points, light settings) to 7 s (100 k-points, spin-polarised, light settings) on 4 vCPUs, summing to 22 s.", "r²SCAN+rVV10 relaxation (5 atoms, 144 k-points, 6 steps): 6 s on 4 vCPUs (AMD EPYC 9R45).", "r²SCAN+rVV10 relaxation (5 atoms, 392 k-points, 3 steps): 6 s on 16 vCPUs (Intel Xeon).", "r²SCAN+rVV10 single point with band energies, 2 runs (5 atoms, 242 k-points): 4 s (bands at 21 k-points) and 15 s (bands at 104 k-points) on 4 vCPUs (Intel Xeon).", "Together these used 4.7 vCPU-minutes."]}}